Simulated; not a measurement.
{"formula": "ZrTi3Zn", "space_group": "Cmcm", "property": "relaxed structure and formation energy", "method": {"name": "r²SCAN", "program": "dft", "known_error": "On alloys and other crystals with few anions or none in our tests, it missed measured formation enthalpies by 0.05 eV per atom and volumes by 1.5% on average. Its competing phases and elements may have used any of our builds. Put on one zero, their energies agreed within 0.13 meV per atom in nine of ten, but about one magnetic run in fifty ended in another state."}, "notes": ["A learned potential took the relaxation's first steps, and DFT finished it. No distortion of lower symmetry was looked for, except any that an order of spins or orbitals brings, so the crystal may be unstable against one.", "The hull is built from a list of measured and predicted phases of these elements, in the same method. Most of those were relaxed by a learned potential and then loosely by DFT, which in a few left the potential's cell as it was.", "In our tests the cohesive energies of 22 transition metals missed by 0.4 eV per atom on average, and a compound carries its elements' errors in proportion.", "The states at the Fermi level are averaged over about 0.1 eV.", "A label such as Ti1 counts that element's sites, in the structure's order.", "The formation energy is relative to ω-Zr (lower in r²SCAN than its usual form), ω-Ti (lower in r²SCAN than its usual form) and hcp Zn.", "Our list of phases has no other structure of this formula, so none was compared."], "caution": "Some of these results are doubtful; see the notes after them.", "values": {"formation_energy_eV_per_atom": -0.081, "energy_above_hull_meV_per_atom": 48, "cohesive_energy_eV_per_atom": 4.32, "band_gap_eV": 0.0, "states_at_fermi_level_per_eV_per_atom": 0.87, "unenhanced_sommerfeld_coefficient_mJ_per_K2_per_mol_of_atoms": 2.06, "density_g_per_cm3": 5.58, "volume_Å3_per_atom": 17.88, "magnetic_order": "ferrimagnetic", "kind_of_order_is_decided_in_this_method": true, "net_moment_μB_per_formula_unit": 0.78, "dimensions_of_bonding": 3, "is_polar": false, "nearest_neighbours_Å": {"Ti–Zn": 2.59, "Ti–Ti": 2.65, "Zr–Zn": 2.68}, "neighbours": {"Zr": "4 Zn (2 at 2.68 and 2 at 2.84 Å) and 7 Ti (1 at 2.89, 4 at 3.01 and 2 at 3.18 Å)", "Ti1": "1 Zn at 2.59 Å, 10 Ti (2 at 2.86, 4 at 2.98 and 4 at 3.03 Å) and 1 Zr at 2.89 Å [cuboctahedron]", "Ti2": "7 Ti at 2.65 to 3.03 Å, 3 Zr (2 at 3.01 and 1 at 3.18 Å) and 3 Zn (2 at 3.07 and 1 at 3.14 Å)", "Zn": "7 Ti (1 at 2.59, 4 at 3.07 and 2 at 3.14 Å) and 4 Zr (2 at 2.68 and 2 at 2.84 Å)"}, "shortest_distances_of_other_pairs_Å": {"Zr–Zr": 3.9, "Zn–Zn": 3.92}, "lowest_mixture_of_other_formulas": [{"formula": "Ti", "share_of_atoms": 0.6}, {"formula": "ZrZn", "space_group": "Pm-3m", "share_of_atoms": 0.4, "formation_energy_eV_per_atom": -0.322, "structure_is_from": "the Materials Project"}], "energy_above_that_mixture_meV_per_atom": 48}, "structure": {"cell": {"a": 4.57, "b": 13.763, "c": 5.686}, "sites": [["Zr", "4c", 0, 0.2002, 0.25], ["Ti", "4c", 0, 0.9903, 0.25], ["Ti", "8f", 0, 0.4039, 0.5134], ["Zn", "4c", 0, 0.802, 0.25]], "relaxed_in": "r²SCAN", "before_relaxation": {"source": "a calculated one from the Alexandria database", "space_group": "Cmcm", "cell": {"a": 4.478, "b": 13.985, "c": 5.751}, "sites": [["Zr", "4c", 0, 0.2005, 0.25], ["Ti", "4c", 0, 0.9935, 0.25], ["Ti", "8f", 0, 0.4041, 0.512], ["Zn", "4c", 0, 0.8074, 0.25]]}}, "notes_on_the_results": {"notes": ["DFT often gives a metal weak moments that the real one lacks, so this one's may not be real."]}, "run_times": {"relaxation_and_ground_state": ["The learned potential PET-MAD, first guess at the structure, which DFT may not use (10 atoms): 15 s on 4 vCPUs (AMD EPYC).", "r²SCAN single point (10 atoms, 48 k-points, spin-polarised): 36 s on 4 vCPUs (AMD EPYC).", "r²SCAN single point, 3 runs (spin-polarised, light settings): from 44 s (10 atoms, 200 k-points) to 1.7 min (20 atoms, 96 k-points) on 16 vCPUs (AMD EPYC), summing to 4.0 min.", "r²SCAN relaxation, 3 runs: from 14 s (10 atoms, 216 k-points, 7 steps) to 79 s (20 atoms, 120 k-points, spin-polarised, 7 steps) on 16 vCPUs (AMD EPYC), summing to 1.9 min.", "r²SCAN single point, 10 runs (10 atoms): from 12 s (200 k-points, light settings) to 88 s (200 k-points, spin-polarised, light settings) on 4 vCPUs (AMD EPYC), summing to 5.3 min.", "r²SCAN single point, 15 runs (spin-polarised): from 13 s (10 atoms, 200 k-points, light settings) to 53 s (20 atoms, 240 k-points) on 16 vCPUs (AMD EPYC), summing to 5.9 min.", "r²SCAN single point with band energies (10 atoms, 480 k-points, bands at 204 k-points, spin-polarised): 29 s on 16 vCPUs (AMD EPYC).", "Together these used 3.7 vCPU-hours."]}}